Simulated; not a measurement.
{"title": "H* + H* → H₂(g), at neighbouring atoms of two dimers in one row (Si–H and Si–H) on Si₀.₂₅Ge₀.₇₅(001)-2×1, strained to the lattice of Si (−3.0%)", "sort": "recombinative desorption", "process": "epitaxy on Si₀.₂₅Ge₀.₇₅ from the vapour, or its doping, pretreatment or contamination", "equation": "H* + H* → H₂(g)", "surface": "Si₀.₂₅Ge₀.₇₅(001)-2×1, strained to the lattice of Si (−3.0%): rows of dimers, eight to a cell. It is clean but for the reacting site. The site is neighbouring atoms of two dimers in one row (Si and Si), which each bear H. In the equation, * marks a group on the surface.", "series": [{"series": "recombinative desorption, as the crystal changes (reaction: H* + H* → H₂(g); face: (001)-2×1; cover of the other sites: none; strain: that of growth on Si; at neighbouring atoms of two dimers in one row (Si–H and Si–H))", "what_changes": "the crystal", "here": "Si₀.₂₅Ge₀.₇₅"}, {"series": "recombinative desorption, as the strain changes (reaction: H* + H* → H₂(g); crystal: Si₀.₂₅Ge₀.₇₅; face: (001)-2×1; cover of the other sites: none; at neighbouring atoms of two dimers in one row (Si–H and Si–H))", "what_changes": "the strain", "here": "that of growth on Si"}, {"series": "recombinative desorption, as the site changes (reaction: H* + H* → H₂(g); crystal: Si₀.₂₅Ge₀.₇₅; face: (001)-2×1; cover of the other sites: none; strain: that of growth on Si)", "what_changes": "the site", "here": "at neighbouring atoms of two dimers in one row (Si–H and Si–H)"}, {"series": "recombinative desorption, as the reaction changes (crystal: Si₀.₂₅Ge₀.₇₅; face: (001)-2×1; cover of the other sites: none; site: neighbouring atoms of two dimers in one row; strain: that of growth on Si)", "what_changes": "the reaction", "here": "H* + H* → H₂(g), at neighbouring atoms of two dimers in one row (Si–H and Si–H)"}, {"series": "recombinative desorption, as the cover of the other sites changes (reaction: H* + H* → H₂(g); crystal: Si₀.₂₅Ge₀.₇₅; face: (001)-2×1; strain: that of growth on Si; at neighbouring atoms of two dimers in one row (Si–H and Si–H))", "what_changes": "the cover of the other sites", "here": "none"}], "method": {"slab": "The slab has 7 atomic layers, and was built, before its strain, at the weighted mean of the r²SCAN+rVV10 lattice constants of Si and Ge. Its atoms are in one fixed random arrangement, apart from the site's, and other arrangements would give other values. Its lowest two layers are held, as is the underside's ending of H. The top's reconstruction and cover were chosen, and weren't tested against others. For this record DFT relaxed all but the 64 held atoms of the slab's 146 (Ge₈₄Si₂₈H₃₄), in a periodic cell of 15.37 by 15.37 Å at 90° (2.36 nm²) that is 25 Å high.", "dft": "Plane-wave PAW DFT in our DFT code, with a cutoff of 510 eV (around which the plane waves fade out), the single k-point (0.25, 0.25), Gaussian smearing of 0.02 eV and a dipole correction. Each gas is one molecule in a box, at the same cutoff. Structures were converged on r²SCAN+rVV10's own forces, to 0.03 eV/Å unless a doubt says otherwise, by our optimiser, in which a learned potential only chooses the next point. Each energy is then a single point with a search for lower electronic states, magnetic ones included. The values in HSE06-D3(BJ), rev-vdW-DF2 and RPBE are such single points on r²SCAN+rVV10's structures, and not those methods' own minima or saddles. RPBE has no dispersion term, so can put a state that dispersion binds, as it does a large adsorbed molecule, far too high.", "search": "Paths were searched with the potential PET-MAD (PET-MAD-S 1.6, learned from r²SCAN without spin), with D3(BJ) added. From 1 choice of reacting atoms it relaxed 96 poses with the bonds half made, tried to climb from 2 of them to saddles, and drove the bonds from 10 other starts, and found 12 paths, repeats included. 2 of the lowest paths were then tried in DFT. The record gives one that runs downhill from the gas if there is one, and otherwise the lowest, preferring those without side reactions. Each saddle has a negative curvature in DFT, and was followed down on both sides. A lower path, or another reaction altogether, may exist.", "zero_point_terms": "They are harmonic, from the vibrations of 9 atoms at and around the reacting bonds, with all the others held. Each is for r²SCAN+rVV10's own states, and needn't suit a method whose value is between others."}, "known_errors": ["This sort of step missed our check against measurements. Against 6 measured barriers to the desorption of H₂ from Si, Ge and diamond, and of HCl and HBr from Ge, with zero-point terms added and the lowest of our mechanisms for each, r²SCAN+rVV10 was off by 0.33 eV on average (15% of their mean size), and too high in 4. On the same structures the error was 0.34 eV (15%) in HSE06-D3(BJ), 0.43 eV (19%) in rev-vdW-DF2, 0.49 eV (21%) in RPBE. Of 8 differences over 0.3 eV between those cases, r²SCAN+rVV10 had the right sign in 8, and was off by 0.63 eV (39%) on average. Most of the references rest on desorption peaks with an assumed prefactor, and are uncertain by about 15%. The largest misses, on diamond, are each for one mechanism. ", "In 94 random steps of this kind, a second search with two to four times the tries found a path more than 0.1 eV lower, or one with no barrier, in 6, where barriers averaged 1.0 eV. Six slower ones hadn't ended, and neither search can find a mechanism that wasn't among its routes.", "On our structures, mostly of non-metals, VASP's single points repeated 133 of r²SCAN+rVV10's barriers to 0.008 eV on average (1% of their mean size), and 159 reaction energies to 0.012 eV (1%). A finer k-mesh moved such values by under 0.01 eV on average (under 1%), and by 0.17 eV at most.", "Energies are electronic ones, extrapolated to no smearing, with no zero-point, thermal or entropy terms and no spin–orbit coupling. They hold for this slab and coverage, and the slab's size wasn't varied for this case."], "doubts": ["Some of these results are doubtful; see the notes after them."], "reacting_bonds": {"site_and_mechanism": "the two groups join and leave", "bonds_to_form": ["H145–H146"], "bonds_to_break": ["Si11–H145", "Si15–H146"]}, "outcome": "One saddle was found on the path.", "values": [{"quantity": "barrier", "definition": "The energy of the saddle less that of the surface before the step.", "eV": {"r²SCAN+rVV10": 1.97, "HSE06-D3(BJ)": 1.92, "rev-vdW-DF2": 1.74, "RPBE": 1.76}, "agreement": "The slab's 3 methods with dispersion span 0.23 eV, or 12% of r²SCAN+rVV10's value.", "zero_point_term_to_add_eV": {"r²SCAN+rVV10": -0.1}}, {"quantity": "reverse barrier", "definition": "The energy of the saddle less that of the path's end.", "eV": {"r²SCAN+rVV10": 0.28, "HSE06-D3(BJ)": 0.35, "rev-vdW-DF2": 0.35, "RPBE": 0.43}, "agreement": "The slab's 3 methods with dispersion span 0.07 eV, or 25% of r²SCAN+rVV10's value.", "zero_point_term_to_add_eV": {"r²SCAN+rVV10": 0.01}}, {"quantity": "reaction energy", "definition": "The energy of the products apart less that of the surface before the step. It's negative where the step releases energy. The surface after is the lowest of 3 relaxed forms.", "eV": {"r²SCAN+rVV10": 1.76, "HSE06-D3(BJ)": 1.67, "rev-vdW-DF2": 1.46, "RPBE": 1.3}, "agreement": "The slab's 3 methods with dispersion agree on the sign, and span 0.30 eV, or 17% of r²SCAN+rVV10's value. RPBE, without dispersion, has the same sign as r²SCAN+rVV10.", "zero_point_term_to_add_eV": {"r²SCAN+rVV10": -0.16}}, {"quantity": "reaction energy before anything leaves", "definition": "The energy of the path's end less that of the surface before the step.", "eV": {"r²SCAN+rVV10": 1.69, "HSE06-D3(BJ)": 1.57, "rev-vdW-DF2": 1.39, "RPBE": 1.32}, "agreement": "The slab's 3 methods with dispersion agree on the sign, and span 0.30 eV, or 18% of r²SCAN+rVV10's value. RPBE, without dispersion, has the same sign as r²SCAN+rVV10.", "zero_point_term_to_add_eV": {"r²SCAN+rVV10": -0.11}}, {"quantity": "desorption energy of what leaves", "definition": "The energy of the products apart less that of the path's end. It includes the surface's relaxation afterwards, and no barrier to it was searched for.", "eV": {"r²SCAN+rVV10": 0.06, "HSE06-D3(BJ)": 0.1, "rev-vdW-DF2": 0.07, "RPBE": -0.02}, "agreement": "The slab's 3 methods with dispersion agree on the sign, and span 0.04 eV.", "zero_point_term_to_add_eV": {"r²SCAN+rVV10": -0.05}}], "rate_constants": {"about": "log₁₀ of rates in s⁻¹ over one saddle at one site, by harmonic transition-state theory. Each takes its method's energies, and r²SCAN+rVV10's quantum vibrations of the atoms that the zero-point terms cover, with those under 50 cm⁻¹ raised to that. The spread is that of the methods with dispersion. It isn't the whole error, since tunnelling, other paths, anharmonic motion and the other atoms' entropy are left out. None is given where a barrier is too low for the theory, or from a molecule that the method binds by under 3kT. They haven't been checked against measurements, and aren't rates of growth or etching.", "tables": [{"of": "From the surface before the step over the saddle.", "rates": [{"celsius": 300, "log10_per_second": {"r²SCAN+rVV10": -3.5, "HSE06-D3(BJ)": -3.0, "rev-vdW-DF2": -1.4, "RPBE": -1.6}, "spread_in_decades": 2.1}, {"celsius": 400, "log10_per_second": {"r²SCAN+rVV10": -1.0, "HSE06-D3(BJ)": -0.6, "rev-vdW-DF2": 0.7, "RPBE": 0.6}, "spread_in_decades": 1.7}, {"celsius": 500, "log10_per_second": {"r²SCAN+rVV10": 0.9, "HSE06-D3(BJ)": 1.2, "rev-vdW-DF2": 2.4, "RPBE": 2.3}, "spread_in_decades": 1.5}]}]}, "notes": ["HSE06-D3(BJ)'s values are less sure, since the program warned of the surface before the step, the saddle, the path's end and the surface after the step (dispersion reference change)."], "states": {"about": "All of these are r²SCAN+rVV10's, unless a key names another method. An atom's number is its place in the cell, and a bonded neighbour is any atom within about 1.3 times the sum of the covalent radii, which at a saddle can be a mere contact. Energies count from the surface before the step, with any arriving gas far away. An imaginary wavenumber is from DFT's curvature along a direction that the optimiser's model gave, so its size is a lower limit. Stiff vibrations are the harmonic ones above 1300 cm⁻¹, of the atoms around the reacting bonds alone. Bader's charges are left out where their basins were doubtful, and on a slab with covalent bonds between like atoms, where their signs can mislead. Löwdin's are on another scale, and are too positive by the electrons that their orbitals miss, as their mean shows. A slab's gap and edges are those of the whole thin slab at its k-points, surface states and underside included, so they aren't the material's own. Those points omit Γ, so they can overstate even the slab's gap, and serve only to compare states. Where a molecule has no bound empty level, its LUMO is a state of its box. The dipole is the whole cell's, and is positive where its positive end is on top.", "in_order": [{"state": "the surface before the step", "is": "a minimum", "energy_eV": 0.0, "lengths_Å": {"H145–H146": 3.88, "Si11–H145": 1.5, "Si15–H146": 1.49}, "stiff_vibrations_per_cm": [2141, 2173], "bonded_neighbours_Å": {"Si11": "H145 1.50, Ge27 2.38, Ge23 2.38, Ge12 2.52", "Si15": "H146 1.49, Si31 2.33, Ge27 2.38, Ge16 2.43", "H145": "Si11 1.50", "H146": "Si15 1.49"}, "loewdin_charges_e": {"Si11": 0.2, "Si15": 0.2, "H145": -0.05, "H146": -0.04, "mean of all atoms": 0.03}, "gap_eV": {"r²SCAN+rVV10": 0.71, "HSE06-D3(BJ)": 1.08}, "band_edges_from_the_vacuum_eV": {"r²SCAN+rVV10": {"highest_filled": -5.07, "lowest_empty": -4.36}, "HSE06-D3(BJ)": {"highest_filled": -5.2, "lowest_empty": -4.13}}, "dipole_e_Å": -0.11}, {"state": "the path's start", "is": "a minimum", "energy_eV": 0.0, "lengths_Å": {"H145–H146": 3.87, "Si11–H145": 1.5, "Si15–H146": 1.49}}, {"state": "the saddle", "is": "a saddle", "energy_eV": 1.97, "lengths_Å": {"H145–H146": 0.9, "Si11–H145": 1.91, "Si15–H146": 2.0}, "angles_deg": {"Si11–H145–H146": 131, "Si15–H146–H145": 137}, "imaginary_wavenumber_per_cm": 295, "stiff_vibrations_per_cm": [1981], "bonded_neighbours_Å": {"Si11": "Ge27 2.37, Ge23 2.41, Ge12 2.51", "Si15": "Ge27 2.38, Ge16 2.41, Si31 2.39", "H145": "H146 0.90", "H146": "H145 0.90"}, "loewdin_charges_e": {"Si11": 0.21, "Si15": -0.02, "H145": -0.01, "H146": 0.05, "mean of all atoms": 0.03}, "gap_eV": {"r²SCAN+rVV10": 0.78, "HSE06-D3(BJ)": 1.16}, "dipole_e_Å": -0.1}, {"state": "the path's end", "is": "a minimum", "energy_eV": 1.69, "lengths_Å": {"H145–H146": 0.75, "Si11–H145": 3.0, "Si15–H146": 3.8}, "stiff_vibrations_per_cm": [4362], "bonded_neighbours_Å": {"Si11": "Ge23 2.35, Ge27 2.36, Ge12 2.45", "Si15": "Si31 2.39, Ge16 2.40, Ge27 2.44", "H145": "H146 0.75", "H146": "H145 0.75"}, "loewdin_charges_e": {"Si11": 0.3, "Si15": -0.09, "H145": 0.04, "H146": 0.04, "mean of all atoms": 0.03}, "gap_eV": {"r²SCAN+rVV10": 0.79, "HSE06-D3(BJ)": 1.17}, "dipole_e_Å": -0.13}, {"state": "the surface after the step", "is": "a minimum", "bonded_neighbours_Å": {"Si11": "Ge23 2.35, Ge27 2.36, Ge12 2.44", "Si15": "Si31 2.38, Ge16 2.40, Ge27 2.44"}, "loewdin_charges_e": {"Si11": 0.29, "Si15": -0.08, "mean of all atoms": 0.03}, "gap_eV": {"r²SCAN+rVV10": 0.77, "HSE06-D3(BJ)": 1.15}, "band_edges_from_the_vacuum_eV": {"r²SCAN+rVV10": {"highest_filled": -5.11, "lowest_empty": -4.33}, "HSE06-D3(BJ)": {"highest_filled": -5.23, "lowest_empty": -4.08}}, "dipole_e_Å": -0.15}, {"state": "the leaving gas", "is": "a molecule of H₂", "lengths_Å": {"H145–H146": 0.74}, "stiff_vibrations_per_cm": [4429], "bonded_neighbours_Å": {"H145": "H146 0.74", "H146": "H145 0.74"}, "loewdin_charges_e": {"H145": 0.04, "H146": 0.04, "mean of all atoms": 0.04}, "homo_lumo_gap_eV": {"r²SCAN+rVV10": 10.91, "HSE06-D3(BJ)": 11.49}}]}, "structures": {"about": "Positions in Å of the reacting groups and the atoms that hold them, with the vacuum along +z. The slab is periodic in its plane, so two bonded atoms may be printed a cell apart. The minima and saddles are r²SCAN+rVV10's.", "the path's start": "Si11 8.46 7.73 15.51; Ge12 10.94 7.72 15.96; Si15 8.36 11.61 15.34; Ge16 10.76 11.54 14.96; Ge23 7.81 5.76 14.34; Ge27 7.79 9.60 14.19; Si31 7.79 13.48 14.06; H145 7.75 7.81 16.83; H146 7.98 11.67 16.78", "the saddle": "Si11 8.58 7.84 15.30; Ge12 11.00 7.75 15.96; Si15 8.26 11.44 15.53; Ge16 10.60 11.51 14.95; Ge23 7.78 5.75 14.42; Ge27 7.83 9.67 13.99; Si31 7.77 13.37 14.20; H145 8.10 9.00 16.74; H146 8.06 9.90 16.79", "the path's end": "Si11 8.70 7.71 15.03; Ge12 10.98 7.74 15.93; Si15 8.23 11.59 15.72; Ge16 10.52 11.57 14.99; Ge23 7.77 5.67 14.33; Ge27 7.80 9.73 14.20; Si31 7.83 13.35 14.15; H145 7.24 7.70 17.64; H146 7.23 8.44 17.57"}, "notes_on_the_results": {"doubts": ["A further relaxation, which began with an unpaired electron on each lone dangling bond, lowered the surface before the step by 0.32 eV in r²SCAN+rVV10, and the values use that form. The way to it wasn't calculated, and any other state with two such bonds may be too high by about as much."]}, "run_times": ["relaxations with the learned potential PET-MAD and D3(BJ) (146 atoms): 43 s on 8 vCPUs (Intel Xeon).", "r²SCAN+rVV10 relaxation in our DFT code, with the learned potential PET-MAD choosing the steps, 8 runs (144 to 148 atoms): 119 to 1,332 s each on 16 vCPUs (AMD EPYC, Intel Xeon).", "r²SCAN+rVV10 single point in our DFT code, with a search for lower electronic states, 10 runs (144 to 146 atoms): 240 to 1,331 s each on 16 vCPUs (AMD EPYC, Intel Xeon, Intel Xeon 6975P-C).", "search for the step's paths with the learned potential PET-MAD and D3(BJ) (146 atoms): 550 s on 16 vCPUs (AMD EPYC).", "r²SCAN+rVV10 search for saddles and their ends in our DFT code, with the learned potential PET-MAD choosing the steps (146 atoms): 3,771 s on 16 vCPUs (AMD EPYC).", "r²SCAN+rVV10 relaxation of a molecule in our DFT code, with the learned potential PET-MAD choosing the steps (2 atoms): 37 s on 8 vCPUs (Intel Xeon).", "r²SCAN+rVV10 single point of a molecule in our DFT code, with a search for lower electronic states (2 atoms): 74 s on 8 vCPUs (Intel Xeon).", "rev-vdW-DF2 single point of a molecule in our DFT code, with a search for lower electronic states (2 atoms): 13 s on 8 vCPUs (AMD EPYC).", "RPBE single point of a molecule in our DFT code, with a search for lower electronic states (2 atoms): 9 s on 8 vCPUs (AMD EPYC).", "HSE06-D3(BJ) single point of a molecule in our DFT code, with a search for lower electronic states (2 atoms): 14 s on 8 vCPUs (AMD EPYC).", "rev-vdW-DF2 single point in our DFT code, with a search for lower electronic states (146 atoms): 144 s on 16 vCPUs (AMD EPYC).", "RPBE single point in our DFT code, with a search for lower electronic states (146 atoms): 106 s on 16 vCPUs (AMD EPYC).", "HSE06-D3(BJ) single point in our DFT code, with a search for lower electronic states (146 atoms): 1,475 s on 16 vCPUs (AMD EPYC).", "rev-vdW-DF2 single points on 3 structures in our DFT code, with a search for lower electronic states (146 atoms): 586 s on 16 vCPUs (Intel Xeon).", "RPBE single points on 3 structures in our DFT code, with a search for lower electronic states (146 atoms): 335 s on 16 vCPUs (AMD EPYC).", "HSE06-D3(BJ) single points on 3 structures in our DFT code, with a search for lower electronic states (146 atoms): 3,885 s on 16 vCPUs (AMD EPYC).", "r²SCAN+rVV10 force constants by finite differences in our DFT code, 4 runs (144 to 146 atoms): 1,088 to 1,377 s each on 16 vCPUs (AMD EPYC, Intel Xeon).", "r²SCAN+rVV10 force constants by finite differences in our DFT code (2 atoms): 26 s on 8 vCPUs (AMD EPYC)."]}